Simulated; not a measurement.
{"formula": "NaTlCl2", "space_group": "R-3m", "property": "band gap", "method": {"name": "HSE06, without phonons or spin–orbit coupling, but for the values that name the coupling", "program": "dft", "known_error": "In our tests on ten halides of Tl or Pb, HSE06 without spin–orbit coupling missed the measured gap by 0.3 eV on average, either way."}, "notes": ["The change that spin–orbit coupling makes to the gap is from HSE06 made self-consistent with it.", "In our tests on five halides of Tl or Pb, HSE06's gap with the coupling was 0.4 to 1.0 eV narrower than the measured one.", "Coordinates of k are in the reciprocal axes of the conventional cell."], "values": {"band_gap_eV": 3.82, "gap_type": "indirect", "valence_top_at": "zone-boundary point k = (0, 0, 1.5)", "conduction_bottom_at": "zone-boundary point k = (0, 0.5, 1)", "least_direct_gap_eV": 4.56, "least_direct_gap_at": "zone-boundary point k = (0, 0, 1.5)", "band_gap_with_spin_orbit_eV": 3.66, "least_direct_gap_with_spin_orbit_eV": 4.41}, "structure": {"cell": {"a": 4.098, "c": 21.768}, "sites": [["Na", "3a", 0, 0, 0], ["Tl", "3b", 0, 0, 0.5], ["Cl", "6c", 0, 0, 0.2633]], "relaxed_in": "r²SCAN+rVV10", "starting_structure": "a calculated one from the Alexandria database"}, "ground_state": {"method": "r²SCAN+rVV10", "program": "dft", "energy_above_hull_meV_per_atom": 34, "band_gap_eV": 3.24, "band_gap_with_spin_orbit_eV": 3.07, "magnetic_order": "none"}, "run_times": {"this_property": ["HSE06 single point with band energies (4 atoms, 49 k-points, bands at 5 k-points): 9 s on 16 vCPUs (Intel Xeon).", "HSE06 single point (4 atoms, 32 k-points): 4 s on 16 vCPUs (Intel Xeon).", "HSE06+SOC single point (4 atoms, 32 k-points): 14 s on 16 vCPUs (Intel Xeon).", "Together these used 7.2 vCPU-minutes."]}}